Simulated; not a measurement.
{"formula": "BiPO4", "space_group": "P3_121", "property": "relaxed structure and formation energy", "method": {"name": "r²SCAN", "program": "dft", "known_error": "On oxides and halides in our tests, it missed measured formation enthalpies by 0.07 eV per atom and volumes by 1% on average. Its competing phases and elements may have used any of our builds. Put on one zero, their energies agreed within 0.13 meV per atom in nine of ten, but about one magnetic run in fifty ended in another state."}, "notes": ["A learned potential took the relaxation's first steps, and DFT finished it. No distortion of lower symmetry was looked for, except any that an order of spins or orbitals brings, so the crystal may be unstable against one.", "The values with spin–orbit coupling rest on a further run, with no atom moved. All the others leave it out. In our tests on four compounds of Pb, formation energies lay 0.12 eV per atom below measured enthalpies on average without the coupling, and 0.03 below with it.", "The hull is built from a list of measured and predicted phases of these elements, in the same method. Most of those were relaxed by a learned potential and then loosely by DFT, which in a few left the potential's cell as it was.", "Without spin–orbit coupling, which lowers free atoms of Tl, Pb, Bi and Po, the cohesive energy is too high.", "A label such as O1 counts that element's sites, in the structure's order.", "The formation energy is relative to rhombohedral Bi, black P (measured enthalpies usually start from red P or else from white P, which lies higher) and O₂ molecules.", "A real form can lie above another if it is made at high pressure or temperature. DFT can also misrank two forms, as r²SCAN puts rutile above anatase, and hcp Co above bcc.", "With spin–orbit coupling a gap in r²SCAN is usually too narrow, so it needn't be nearer the real one than the gap without."], "values": {"formation_energy_eV_per_atom": -2.079, "energy_above_hull_meV_per_atom": 10, "cohesive_energy_eV_per_atom": 4.92, "band_gap_eV": 4.94, "gap_is_direct": false, "least_direct_gap_eV": 5.0, "density_g_per_cm3": 5.51, "volume_Å3_per_atom": 15.28, "magnetic_order": "none", "formation_energy_with_spin_orbit_eV_per_atom": -1.986, "band_gap_with_spin_orbit_eV": 4.1, "least_direct_gap_with_spin_orbit_eV": 4.15, "dimensions_of_bonding": 3, "is_polar": false, "nearest_neighbours_Å": {"P–O": 1.54, "Bi–O": 2.22}, "neighbours": {"Bi": "8 O at 2.22 to 2.85 Å", "P": "4 O at 1.54 Å", "O1": "1 P at 1.54 Å and 2 Bi at 2.39 and 2.59 Å", "O2": "1 P at 1.54 Å and 2 Bi at 2.22 and 2.85 Å"}, "lowest_mixture_of_other_formulas": [{"formula": "Bi2P4O13", "space_group": "C2/c", "share_of_atoms": 0.633, "formation_energy_eV_per_atom": -2.153, "structure_is_from": "the Materials Project"}, {"formula": "Bi3O3(PO4)", "space_group": "C2/m", "share_of_atoms": 0.367, "formation_energy_eV_per_atom": -1.736, "structure_is_by_analogy": true}], "energy_above_that_mixture_meV_per_atom": -78}, "measured": ["Measured on BiPO4 (P21/c): band gap 3.87 eV (powder, diffuse reflectance).", "Measured: density 5.534 g/cm³ (ximengite, X-ray).", "Measured on BiPO4 (monoclinic, P21/c): formation enthalpy -2.026 eV/atom.", "Measured on BiPO4 (monoclinic, P21/c): formation enthalpy -1173 kJ/mol.", "Measured on BiPO4 (P21/c): optical gap 3.8 eV (from a Tauc plot for an indirect gap, at an unstated temperature, by diffuse reflectance, on a powder).", "Measured on BiPO4 (phase not stated): optical gap 4.2 eV (Tauc-type extrapolation, hydrothermal powder, UV-Vis diffuse reflectance).", "Measured: volume 15.08 Å³/atom (diffraction)."], "structure": {"cell": {"a": 7.004, "c": 6.473}, "sites": [["Bi", "3a", 0.4847, 0, "1/3"], ["P", "3b", 0.4388, 0, "5/6"], ["O", "6c", 0.1231, 0.6237, 0.3268], ["O", "6c", 0.158, 0.3931, 0.0382]], "relaxed_in": "r²SCAN", "before_relaxation": {"source": "a calculated one from the Materials Project", "space_group": "P3_121", "cell": {"a": 6.972, "c": 6.44}, "sites": [["Bi", "3a", 0.48, 0, "1/3"], ["P", "3b", 0.4398, 0, "5/6"], ["O", "6c", 0.1246, 0.6261, 0.3264], ["O", "6c", 0.1571, 0.3943, 0.0359]]}}, "notes_on_the_results": {"notes": ["Through its 8 O, Bi shares edges with 4 Bi and 2 P, and corners with 4 P. Through its 4 O, P shares edges with 2 Bi, and corners with 4 Bi.", "The crystal lies 10 meV per atom above another structure of this formula, one from the Materials Project in space group P2_1/c. That structure has a formation energy of −2.089 eV per atom and 12.4 Å³ per atom, and is listed with 24 atoms in its primitive cell. On its own mesh of k-points, that structure's gap is 4.5 eV in r²SCAN. The Materials Project or the COD lists a sample in that space group.", "The relaxed crystal is itself among the listed phases, one from the Materials Project, and the Materials Project or the COD lists a sample in its space group.", "No moments survive from a start with parallel spins.", "The band gap is indirect, from L to H. At their nearest, the two edges' k-points lie 0.30 Å⁻¹ apart. The least direct gap lies at H.", "Without spin–orbit coupling, a wide gap in r²SCAN of an oxide of Bi is typically within about 10% of the measured edge of absorption."]}, "run_times": {"relaxation_and_ground_state": ["r²SCAN single point, 3 runs (18 atoms): from 7 s (3×3×3 k-mesh) to 28 s (162 k-points) on 4 vCPUs (AMD EPYC), summing to 61 s.", "r²SCAN relaxation (18 atoms, 48 k-points, 6 steps): 25 s on 4 vCPUs (AMD EPYC).", "r²SCAN single point with band energies, 2 runs (18 atoms, 48 k-points): 8 s (bands at 42 k-points) and 11 s (bands at 41 k-points) on 16 vCPUs (AMD EPYC).", "r²SCAN single point with band energies (18 atoms, 48 k-points, bands at 7 k-points): 13 s on 4 vCPUs (AMD EPYC).", "r²SCAN+SOC single point with band energies, 2 runs (18 atoms, 3×3×3 k-mesh): 15 s (with a search for the band edges over many further k-points) and 17 s (bands at 11 k-points) on 16 vCPUs (AMD EPYC).", "Together these used 20 vCPU-minutes."]}}